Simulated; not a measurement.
{"formula": "NbO(AsO4)", "space_group": "P4/n", "property": "point defect", "of": {"defect": "Nb vacancy"}, "method": {"name": "r²SCAN supercell at one k-point, searched from several starting structures in PBEsol, corrected for its size, and set against HSE06's band edges", "program": "VASP 6.6.1, with our DFT code for the band edges and the permittivity, and pydefect 0.10.1 for the correction"}, "notes": ["Charges from +3 to −5 were calculated, in a supercell of 84 atoms whose images lie 10.1 Å apart. There, at one mean-value k-point, away from Γ, VASP relaxed 71 defect structures with PBEsol, and then, with r²SCAN, the best at each charge that the defect held. A relaxation stops, often at its first step in the second functional, once it is predicted to gain under 4 meV more in the first or 8 meV in the second, and that gain is counted. One that runs out of steps may have up to 50 meV left. The size correction (after Kumagai and Oba) uses a static permittivity of 7.8 to 16.2 by axis.", "Only the nearest neighbours are listed, so longer bonds may be left out.", "The remaining notes are on the crystal's structure and ground state.", "In a wide-gap oxide of Ti, V, Nb, Ta, Mo or W, the gap in r²SCAN is typically 0 to 15% below the measured edge of absorption, by our tests."], "caution": "Some of these results are doubtful; see the notes after them.", "structure": {"origin_choice": 2, "cell": {"a": 6.569, "c": 4.083}, "sites": [["Nb", "2c", 0.25, 0.25, 0.2932], ["As", "2a", 0.25, 0.75, 0], ["O", "2c", 0.25, 0.25, 0.7257], ["O", "8g", 0.0464, 0.6974, 0.7675]], "relaxed_in": "r²SCAN", "starting_structure": "a calculated one, made by putting other elements into a structure from the Materials Project or the Crystallography Open Database and relaxing it with the learned potential PET-OMat"}, "values": {"stable_charges": null, "transition_levels": null}, "ground_state": {"method": "r²SCAN", "program": "our DFT code", "energy_above_hull_meV_per_atom": 0, "magnetic_order": "none"}, "notes_on_the_results": {"notes": ["The band edges are HSE06's, by our DFT code, 4.8 eV apart. Aligned by the mean electrostatic potential, HSE06's valence-band top lies 0.76 eV below r²SCAN's, and its conduction-band bottom 0.46 eV above r²SCAN's, whose gap is 3.61 eV with the supercell's settings. Unless it is said below, a deep level stays put while those edges move, so its depth changes by that edge's shift.", "The defect's levels aren't settled, since at a charge of 0 a run didn't finish or didn't settle, and at a charge of +3 the whole cell rearranged. Started from the same rearrangement, the perfect supercell gains nothing that matters in PBEsol, so the rearrangement is the defect's own, and reaches too far for this cell.", "The study goes on without counting those runs of the defect, so none of the numbers below is settled. As the Fermi level rises through the gap, the defect's charge goes from +2 to +1, then 0, then −2, then −5. (+2/+1) lies 1.43 eV above the valence-band top and 3.41 eV below the conduction-band bottom. (+1/0) lies 1.83 eV above the valence-band top and 3.00 eV below the conduction-band bottom. (0/−2) lies 2.53 eV above the valence-band top and 2.30 eV below the conduction-band bottom. It takes more than one electron at once, but there the charge −1 lies 0.03 eV higher, so near that a negative U isn't shown. (−2/−5) lies 3.13 eV above the valence-band top and 1.71 eV below the conduction-band bottom. It takes more than one electron at once (negative U), and there the charge −3 lies 0.42 eV higher and −4 lies 0.32 eV higher with its hole self-trapped (and its self-interaction taken out).", "At a charge of −5, its 5 nearest O (at first 1.77 to 1.99 Å away) move by up to 0.3 Å outwards. At a charge of −2, with one unpaired electron and 88% of the atoms' spin on two O, one O atom nearby moves 1.6 Å, and then has 1 O at 1.22 Å. At a charge of 0, with one unpaired electron and 74% of the atoms' spin on two O, one O atom nearby moves 2.5 Å, into the empty site, and then has 1 O at 1.20 Å. At a charge of +1, one O atom nearby moves 2.4 Å, into the empty site, and then has 1 O at 1.18 Å. At a charge of +2, with one unpaired electron and 83% of the atoms' spin on four O, one O atom nearby moves 2.0 Å, into the empty site, and then has 1 O at 1.21 Å.", "Formation energy, not settled: 7.48 eV with the Fermi level in mid-gap (4.23 eV at the valence-band top and −2.25 eV at the conduction-band bottom), under the conditions of growth that favour the defect most, with a chemical potential, counted from the element at 0 K, of −7.77 eV for Nb, in equilibrium with O₂ gas at 1000 K and 1 bar and solid AsO₂ from the Materials Project. Under the conditions that favour it least, it costs 1.23 eV more. Where the energy is below zero, the defect would form until it had moved the Fermi level.", "At a charge of −2 the defect can capture a hole from the valence-band top, which frees 2.50 eV. Its luminescence isn't settled, since its levels aren't, so these numbers are only for information. The atoms then rearrange, by 12.0 amu^½ Å in mass-weighted distance, and give 1.52 eV to phonons, so the emission peaks at 0.99 eV. Of that relaxation, 0.15 eV is the correction for the cell's size, mostly for the ions' polarisation beyond it. The motion and its forces are only those within the cell. An atom moves by 1.5 Å or more, so that distance is too long if a like site lies nearer. By the forces that set off that motion, the phonons' mean energy is 33 meV, and so the Huang–Rhys factor is 46. That makes the band 0.53 eV wide at half its height in the cold, and 0.70 eV at 300 K. The two states' parabolas cross 0.16 eV up, which is the classical barrier to capture without light. Any error in HSE06's gap passes into these energies. This capture is at the level (−1/−2), 2.50 eV above the valence-band top and 2.33 eV below the conduction-band bottom. That isn't among the levels above, since the state at a charge of −1 misses being stable by 0.03 eV where it comes nearest. In that state, one O atom nearby moves 2.5 Å, into the empty site, and then has 2 O at 1.42 to 1.53 Å.", "At a charge of +3 and 0 at least one starting structure didn't settle, or rearranged the whole cell, and is left out. At a charge of −3 or above, the vacancy's holes can bond the anions around it in many ways. So further starting structures brought those anions together, or moved one towards the empty site. The most promising new structures, if any, were also relaxed in r²SCAN, and count where it finds them clearly lower. A still lower one isn't ruled out. At a charge of −5 the correction for the cell's size is 3.3 eV. It takes the charge as a point, and hasn't been tested here at so high a charge, so what rests on that state is less sure than usual.", "These further numbers aren't settled. A state at a charge of +3 isn't counted, since the whole cell rearranged. If it is counted, then by r²SCAN's own states, at +3, +2, +1, 0, −1, −2, −3, −4 and −5, without the trapped one, the uncounted state at a charge of +3 misses being stable by 0.71 eV."], "on_the_method": {"known_error": "This sort of defect wasn't checked systematically, but donors' levels deeper than 0.1 eV were 0.4 eV from measured ones on average, and anion vacancies' 0.6 eV; formation energies were 0.5 eV off for Schottky and Frenkel pairs, nearly all in halides, and a like calculation of neutral oxygen vacancies was 0.8 eV off."}}, "run_times": {"this_property": ["Our DFT code, r²SCAN single point (14 atoms, 48 k-points): 6 s on 4 vCPUs (AMD EPYC).", "Our DFT code, HSE06 single point with band energies (14 atoms, 45 k-points, bands at 2 k-points): 24 s on 16 vCPUs (Intel Xeon).", "Our DFT code, r²SCAN single point with band energies (14 atoms, 128 k-points, bands at 4 k-points): 11 s on 4 vCPUs (Intel Xeon).", "Our DFT code, r²SCAN DFPT Γ-point phonons, permittivity and Born charges with their ground state (14 atoms, 48 k-points, further k-points of its own for the field's response): 87 s on 4 vCPUs (AMD EPYC).", "pydefect, finite-size charge corrections, 96 runs: 2 to 7 s each on 4 vCPUs, summing to 3.9 min.", "Its runs, timed or not, include those on the perfect crystal, and any on an element, but not those behind its hull of competing phases."]}}